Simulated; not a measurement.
{"formula": "Sc3RhAg", "space_group": "Cmcm", "property": "orbital make-up of the electronic states", "method": {"name": "r²SCAN, with Löwdin's projections of the states", "program": "our DFT code", "known_error": "In our tests on 61 crystals, our DFT code and VASP agreed within 0.05 eV on a centre and 1 point on a share nine times in ten, but another choice of orbitals often changes a share by 10 to 60% of itself, and typically moves a centre by 0.1 eV, or by 0.3 for an early metal's d and 0.7 for a metal's p."}, "notes": ["Our DFT code projects the states on free atoms' orbitals, made orthogonal by Löwdin's method, and our own script averages over energy, so counts and shares are approximate.", "A shell's centre is the mean energy of the middle 80% of its filled states, over all its element's atoms, and its marks are the means around their 10% and 90% points. Its count includes its share of the bonds, so a formally empty shell has one too.", "Energies are from the Fermi level, and states are counted down to −12 eV, or −17 for Sc 3d. A shell may have gaps between its marks, so its centre is a mean and needn't be a level. Weight in a distant band can pull a mark far out, and the centre too.", "Densities of states are of both spins, and are converged to about 5%, except beside narrow peaks and in dips. Those at the Fermi level are averaged over about 0.1 eV, so beside a steep edge they take in its tail.", "The rest of the states lies in shells that aren't named, such as most elements' outer s, or in no orbital, as between the atoms. Most metals' empty p shells aren't projected on, so their neighbours' counts and shares take in part of that weight.", "The d shell of Sc is wide enough to take in part of the neighbours' states, so its weight in the filled states and at the Fermi level can be too high.", "The remaining notes are on the crystal's structure and ground state.", "r²SCAN can give a metal moments that are too large, or that the real one lacks, and can choose the wrong order."], "structure": {"cell": {"a": 4.733, "b": 17.311, "c": 4.737}, "sites": [["Sc", "4c", 0, 0.064, 0.25], ["Sc", "4c", 0, 0.2499, 0.25], ["Sc", "4c", 0, 0.4362, 0.25], ["Rh", "4c", 0, 0.6577, 0.25], ["Ag", "4c", 0, 0.8444, 0.25]], "relaxed_in": "r²SCAN", "starting_structure": "a calculated one from the Alexandria database"}, "values": {"filled_shells": {"Sc 3d": {"electrons_per_atom": 1.8, "centre_eV": -1.66, "lower_mark_eV": -4.3, "upper_mark_eV": -0.3}, "Rh 4d": {"electrons_per_atom": 8.5, "centre_eV": -2.6, "lower_mark_eV": -3.4, "upper_mark_eV": -1.8}, "Ag 4d": {"electrons_per_atom": 9.7, "centre_eV": -5.71, "lower_mark_eV": -5.9, "upper_mark_eV": -5.2}}, "states_at_the_fermi_level_per_eV_per_atom": 0.6, "mean_states_per_eV_per_atom_in_ranges_from_the_fermi_level": {"−1.5 to 0 eV": 0.64, "−0.3 to 0 eV": 0.61, "0 to 0.3 eV": 0.71, "0 to 1.5 eV": 1.08}, "shares_at_the_fermi_level_percent": {"Sc 3d": 63, "Rh 4d": 8, "Ag 4d": 3, "the rest": 26}, "states_at_the_fermi_level_per_eV_per_atom_of_its_element": {"Sc 3d": 0.63, "Rh 4d": 0.25, "Ag 4d": 0.08}}, "ground_state": {"method": "r²SCAN", "program": "our DFT code", "energy_above_hull_meV_per_atom": 73, "magnetic_order": "ferromagnetic"}, "notes_on_the_results": {"notes": ["Within 1.5 eV of the Fermi level the density of states, per eV and atom and averaged over about 0.1 eV, is highest (1.74) at the upper end of that range. Within 1.5 eV of the Fermi level it is lowest (0.49) at −1.30 eV."]}, "run_times": {"this_property": ["Our DFT code, r²SCAN single point with density of states (10 atoms, 8×8×8 k-mesh, 3,150-point k-mesh for the density of states, spin-polarised): 2.2 min on 16 vCPUs (AMD EPYC)."]}}